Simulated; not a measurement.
{"formula": "Hf", "space_group": "P6/mmm", "property": "phonon-limited electrical resistivity", "method": {"name": "Harmonic phonons and their coupling to the electrons by linear response in PBEsol, with spin–orbit coupling, and then the Boltzmann equation, whose result our own script scales to the converged plasma energy", "program": "dft", "known_error": "In our tests on 16 heavy metals it gave 0.6 to 1.3 times the measured resistivities, and typically 0.85 times."}, "notes": ["The mesh of phonons stands for a supercell 12 Å wide. The electrons' smearing of 0.4 eV, with which the phonons were calculated, can hide a weak charge-density wave. For the sums over the Fermi surface, the phonons and their coupling were interpolated onto a much denser mesh.", "The resistivity that is given without an axis is the inverse of the conductivity's mean over directions, the mean free path is a mean too, and the plasma energy a root mean square.", "In our tests on 19 superconductors, which were without spin–orbit coupling, λ in PBEsol missed the value inferred from experiment by a factor of 1.4 on average.", "It's in PBEsol since the DFT code's linear response in r²SCAN doesn't take spin–orbit coupling."], "caution": "Some of these results are doubtful; see the notes after them.", "structure": {"cell": {"a": 4.974, "c": 3.089}, "sites": [["Hf", "1a", 0, 0, 0], ["Hf", "2d", "1/3", "2/3", 0.5]], "relaxed_in": "r²SCAN", "starting_structure": "a calculated one from the Open Quantum Materials Database"}, "values": {"resistivity_300K_microohm_cm": 37, "resistivity_by_axis_300K_microohm_cm": {"a": 34, "c": 43}, "resistivity_rise_300K_percent_per_K": 0.35, "resistivity_77K_microohm_cm": 7.4, "resistivity_of_8nm_wire_along_best_of_three_axes_300K_microohm_cm": 50, "current_weighted_mean_free_path_300K_nm": 4.5, "drude_lifetime_300K_fs": 9.5, "electronic_thermal_conductivity_by_wiedemann_franz_300K_W_per_m_K": 20, "plasma_energy_eV": 3.7, "plasma_energy_by_axis_eV": {"a": 3.9, "c": 3.5}, "root_mean_square_fermi_speed_1e6_m_per_s": 0.4, "states_of_both_spins_at_fermi_level_per_eV_per_atom": 0.71, "electron_phonon_coupling_lambda": 0.42, "transport_electron_phonon_coupling": 0.42, "phonon_energy_below_which_half_of_the_transport_coupling_lies_meV": 11, "phonon_energy_below_which_half_of_the_resistivity_at_77K_lies_meV": 10}, "measured": ["Measured on Hf (P63/mmc): electron–phonon coupling constant 0.34 (empirical, from tunnelling, Tc and specific heat).", "Measured on Hf (P63/mmc): electron–phonon coupling constant 0.34 (by McMillan's formula).", "Measured on Hf (hcp, P63/mmc): resistivity 30 μΩ cm (293 K).", "Measured on Hf (hexagonal, P63/mmc): resistivity 32 μΩ cm (single crystal, in the basal plane, 273 K).", "Measured on Hf (hexagonal, P63/mmc): resistivity 32.7 μΩ cm (single crystal, along c, 273 K).", "Measured on Hf (hcp, P63/mmc): resistivity 33.1 μΩ cm (293 K)."], "ground_state": {"method": "r²SCAN", "program": "dft", "energy_above_hull_meV_per_atom": 34, "magnetic_order": "none"}, "notes_on_the_results": {"notes": ["The values aren't for the structure given, but for the one to which it relaxes again in PBEsol without spin–orbit coupling, where its volume is 3.1% smaller.", "In μΩ cm, the resistivity is 1207 times the transport coupling, λ_tr, over the square of the plasma energy in eV, times 0.98 for how fully 300 K excites the phonons, and times 1.04 for the rest: the current favours the states that scatter least, and the bands change within kT of the Fermi level. The rise with temperature and the value at 77 K are by Ziman's formula, which at 77 K lay 10 to 80% above the full Boltzmann equation in our tests.", "The wire is a square one along a, the best of three directions at right angles, whose walls scatter every electron diffusely. Wires in other directions may differ: in our two tests on cubic metals, they gave up to 7% more in NiAl, and about twice as much in ReO₃.", "The mean free path isn't scaled to the converged plasma energy, and its convergence with the mesh for the Fermi surface wasn't checked. With an eighth of the points on the mesh for the Fermi surface, the resistivity comes out 5% higher, and changes by up to 5% along single directions, and the wire's differs by 9%. That is usually mostly the coarser mesh's own error, and no error bar. The full mesh's density of states is within 3% of the converged one. The phonons' own mesh wasn't refined. At q = (0.5, 0, 0) and q = (0.5, 0, 0.5) in the reciprocal axes of the cell that is given, where a distortion would double the primitive cell, the phonons are merely interpolated, so an instability there could be missed.", "The remaining notes are on the crystal's structure and ground state.", "Another structure of this formula, a measured one (COD 1539076) in space group P6_3/mmc, lies 34 meV per atom below the crystal."]}, "run_times": {"this_property": ["PBEsol single point (3 atoms, 200 k-points): 6 s on 4 vCPUs (AMD EPYC).", "PBEsol relaxation, 2 runs (3 atoms): 9 s (768 k-points, 5 steps) and 19 s (4,312 k-points, 4 steps) on 4 vCPUs (AMD EPYC).", "PBEsol+SOC DFPT electron–phonon coupling with its ground state, Boltzmann resistivity and Eliashberg equations (3 atoms, 972 k-points, 36-point q-mesh, 18,432-point fine k- and q-mesh): 90 min on 60 vCPUs (Intel Xeon).", "Together these used 90 vCPU-hours."]}}